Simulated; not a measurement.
{"formula": "C22H30N2O12", "space_group": "P-1", "property": "Bader charges", "method": {"name": "r²SCAN+rVV10, with Bader's analysis of the density", "program": "our DFT code", "known_error": "In our tests on over 100 crystals, our DFT code's and VASP's mean charges of an element differed by 0.01 e in the median, and by about 0.3 e at most, in perchlorates, where our DFT code's match a calculation with all the electrons."}, "notes": ["Sites are numbered by element in the order of the structure's list, and are given only where an element's atoms differ by 0.05 e or more.", "A Bader charge is not an oxidation state: in a salt it's usually smaller, and in an alloy it also counts how the atoms share the space.", "Our own script averages the atoms' charges, and gives any maximum of the density on a bond between two like atoms of a non-metal or metalloid to those atoms.", "The remaining notes are on the crystal's structure and ground state.", "In a crystal of molecules, the gap in r²SCAN+rVV10 was typically 35 to 45% narrower than by G₀W₀ in our tests."], "structure": {"cell": {"a": 8.152, "b": 8.527, "c": 8.712, "alpha": 88.83, "beta": 87.19, "gamma": 65.42}, "sites": [["C", "2i", 0.0098, 0.1868, 0.3829], ["C", "2i", 0.1448, 0.4992, 0.587], ["C", "2i", 0.1666, 0.3488, 0.4868], ["C", "2i", 0.1798, 0.6672, 0.1501], ["C", "2i", 0.2406, 0.9059, 0.0297], ["C", "2i", 0.2568, 0.7373, 0.0199], ["C", "2i", 0.2858, 0.1572, 0.9185], ["C", "2i", 0.3049, 0.977, 0.9088], ["C", "2i", 0.338, 0.6394, 0.8892], ["C", "2i", 0.3869, 0.8795, 0.7776], ["C", "2i", 0.4029, 0.7105, 0.7676], ["H", "2i", 0.058, 0.6847, 0.4109], ["H", "2i", 0.0355, 0.2116, 0.263], ["H", "2i", 0.1226, 0.0734, 0.4235], ["H", "2i", 0.0971, 0.4847, 0.7034], ["H", "2i", 0.1148, 0.831, 0.6043], ["H", "2i", 0.176, 0.9812, 0.1308], ["H", "2i", 0.1967, 0.356, 0.0533], ["H", "2i", 0.2142, 0.3627, 0.37], ["H", "2i", 0.2607, 0.2293, 0.5375], ["H", "2i", 0.2728, 0.5106, 0.5913], ["H", "2i", 0.3089, 0.7959, 0.3507], ["H", "2i", 0.3491, 0.5086, 0.8796], ["H", "2i", 0.4371, 0.9348, 0.6834], ["H", "2i", 0.4899, 0.8138, 0.3232], ["H", "2i", 0.4623, 0.6885, 0.549], ["O", "2i", 0.1386, 0.7539, 0.2749], ["O", "2i", 0.1552, 0.5337, 0.1333], ["O", "2i", 0.206, 0.2349, 0.0476], ["O", "2i", 0.3383, 0.229, 0.8163], ["O", "2i", 0.3983, 0.8226, 0.4036], ["O", "2i", 0.4767, 0.6125, 0.641], ["N", "2i", 0.0095, 0.663, 0.5235]], "relaxed_in": "r²SCAN+rVV10", "starting_structure": "a measured one from the Crystallography Open Database"}, "values": {"mean_charges_e": {"C": 0.42, "H": 0.27, "O": -1.26, "N": -1.12}, "charges_of_unlike_sites_e": {"C1": 0.25, "C2": 0.26, "C3": 0.28, "C4": 1.73, "C5": -0.01, "C6": -0.02, "C7": 1.66, "C8": -0.01, "C9": -0.03, "C10": -0.03, "C11": 0.57, "H1": 0.54, "H2": 0.09, "H3": 0.09, "H4": 0.1, "H5": 0.06, "H6": 0.09, "H7": 0.67, "H8": 0.1, "H9": 0.08, "H10": 0.12, "H11": 0.63, "H12": 0.11, "H13": 0.08, "H14": 0.64, "H15": 0.64, "O1": -1.27, "O2": -1.28, "O3": -1.24, "O4": -1.27, "O5": -1.27, "O6": -1.23}, "mean_basin_volumes_Å3": {"C": 8.9, "H": 4.4, "O": 17.0, "N": 8.7}}, "ground_state": {"method": "r²SCAN+rVV10", "program": "our DFT code", "energy_above_hull_meV_per_atom": 146, "magnetic_order": "none"}, "notes_on_the_results": {"notes": ["The remaining notes are on the crystal's structure and ground state.", "Its volume ends 7% smaller than in the measured structure from which it began. The calculation leaves out thermal and zero-point expansion."]}, "run_times": {"this_property": ["Our DFT code, r²SCAN+rVV10 single point with Bader charges (66 atoms, 72 k-points): 28 s on 16 vCPUs (AMD EPYC)."]}}